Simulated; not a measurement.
{"formula": "Hf3Zr2Fe2", "space_group": "C2/m", "property": "surface energy and work function", "of": {"face": "(2 0 -1)", "termination": "half a plane of Zr, with Hf at 1.56 Å beneath it as cut"}, "method": {"name": "r²SCAN on a slab", "program": "dft", "known_error": "In our r²SCAN tests on four faces of Fe and Ni, work functions were 0.25 to 1.0 eV too low, and Fe's mean surface energy matched measurement; other magnets' are untested."}, "notes": ["The slab was started in the crystal's magnetic order, and no other was tried at the face.", "The surface stress is rough: in our test on one face of a metal, it went from 0.8 to 1.9 N/m with the mesh and the thickness.", "The moments are sizes, for each element's outermost atoms, however deep those lie. Each is within a sphere whose radius is about 0.4 of its atom's shortest bond, so a change in that bond at the face changes the value by that alone.", "The cut leaves half of one plane on each side, and a face that ends in a whole plane can have very different values.", "The cut breaks 31.5 Hf–Zr (3.22 to 3.29 Å), 7.9 Zr–Zr (3.27 Å) and 3.9 Hf–Hf (3.17 Å) bonds per nm², for the two new faces together.", "The slab is bare and stoichiometric. A learned potential (PET-OMat) chose its cut and starting positions, from which r²SCAN relaxed it. A reconstruction may have been missed, and no other thickness was tried.", "The values leave out spin–orbit coupling.", "The remaining notes are on the crystal's structure and ground state.", "r²SCAN puts the magnetic metals Cr, Fe and Co too low in energy beside many of their compounds, so one that has been made can seem unstable, most of all where that element is among its competing phases.", "r²SCAN can give a metal moments that are too large, or that the real one lacks, and can choose the wrong order."], "structure": {"cell": {"a": 10.949, "b": 3.275, "c": 8.273, "beta": 115.11}, "sites": [["Hf", "2a", 0, 0, 0], ["Hf", "4i", 0.1163, 0, 0.4339], ["Zr", "4i", 0.3393, 0, 0.1834], ["Fe", "4i", 0.323, 0, 0.7614]], "relaxed_in": "r²SCAN", "starting_structure": "a calculated one from the Alexandria database", "slab": {"atoms": 14, "thickness_A": 10.6, "surface_cell": {"a": 3.28, "b": 7.92, "gamma": 78.1}}}, "values": {"surface_energy_J_per_m2": 1.94, "work_function_eV": 3.2, "tensile_surface_stress_averaged_over_directions_N_per_m": 0.6, "outer_atoms_move_out_from_slab_middle_A": {"Zr": -0.33}, "moment_within_spheres_of_topmost_atoms_μB": {"Fe": 0.85}, "their_moment_within_spheres_in_the_crystal_μB": {"Fe": 1.14}}, "ground_state": {"method": "r²SCAN", "program": "dft", "energy_above_hull_meV_per_atom": 95, "magnetic_order": "antiferromagnetic"}, "notes_on_the_results": {"notes": ["Another cut of this face gives 1.81 J/m², as the mean of its two sides."]}, "run_times": {"this_property": ["The learned potential PET-OMat, first guess at the structure, which DFT may not use (7 atoms): 9 s on 4 vCPUs (AMD EPYC).", "The learned potential PET-OMat, screening and relaxations of candidate slabs, 3 runs (at most 96 atoms): from 22 s (1 face) to 2.8 min (15 faces) on 16 vCPUs (AMD EPYC), summing to 3.8 min.", "r²SCAN relaxation in a fixed cell, 6 runs (spin-polarised, cell with vacuum): from 3.0 min (14 atoms, 55 k-points, 6 steps) to 27 min (42 atoms, 33 k-points, 12 steps) on 16 vCPUs (Intel Xeon), summing to 51 min.", "r²SCAN single point, 9 runs (spin-polarised): from 3.1 min (14 atoms, 119 k-points, cell with vacuum) to 11 min (42 atoms, 68 k-points, cell with vacuum) on 16 vCPUs, summing to 50 min.", "Together these used 28 vCPU-hours.", "These runs were for 5 cuts of its faces together."]}}